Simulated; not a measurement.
{"formula": "Ca2CoNpO6", "space_group": "P2_1/c", "property": "Mössbauer parameters", "of": {"nucleus": "237Np"}, "method": {"name": "r²SCAN", "program": "dft", "known_error": "In our tests its isomer shifts missed 6 measured ones by 6 mm/s on average, of a range of 92."}, "notes": ["The parameters are for atoms at rest. They are calculated with harder PAW data than usual. Velocities are for the γ ray of 59.54 keV. They are calculated without the U, on the structure and in the magnetic order that r²SCAN+U gave. The coupling is eQVzz, for the ground level's tabulated quadrupole moment Q of +3886 mb (Stone, IAEA, INDC(NDS)-0833, 2021).", "The isomer shift is against NpAl₂, from the density at the nucleus by a straight line that is fitted to the measured shifts of 6 sites. So few sites, of which only one is in a metal, make the known error itself unsure. The one of Np(VI) was missed by 16 mm/s when it was left out of the fit. We haven't compared this nucleus's calculated couplings with measured ones.", "Spin–orbit coupling is left out, which can move the gradients at and beside Np. In our tests it moved some heavy elements' by next to nothing, and Bi's in Bi₂Se₃ by over half.", "The gradients are those of the magnetic state, whose order, uneven filling of the orbitals or slight distortion can give a site a gradient or an asymmetry that the structure's symmetry forbids.", "The line was fitted to shifts from −57 to +35 mm/s, so one outside that range may be further off.", "The remaining notes are on the crystal's structure and ground state.", "The ground state's moments on neptunium are the spins alone, without the orbital moments that spin–orbit coupling brings. The real moments on neptunium, and their order, may be quite different, or they may vanish.", "In our tests on oxides, the gap in r²SCAN with a U missed measured ones by 0.5 eV on average, and was about as often too wide as too narrow.", "With spin–orbit coupling a gap in r²SCAN+U is usually too narrow, so it needn't be nearer the real one than the gap without.", "r²SCAN+U can choose the wrong magnetic order, or give one to a crystal that really has none."], "caution": "The crystal's structure or ground state is in some doubt; see the notes after the results.", "structure": {"cell": {"a": 5.551, "b": 5.738, "c": 9.617, "beta": 124.24}, "sites": [["Ca", "4e", 0.2279, 0.0569, 0.7461], ["Co", "2a", 0, 0, 0], ["Np", "2d", 0.5, 0, 0.5], ["O", "4e", 0.1489, 0.199, 0.448], ["O", "4e", 0.2418, 0.7061, 0.4389], ["O", "4e", 0.3618, 0.042, 0.2528]], "relaxed_in": "r²SCAN+U (U = 2.3 eV on Co and 1 eV on Np)", "starting_structure": "a calculated one from the Alexandria database"}, "values": {"sites": {"Np": {"isomer_shift_mm_per_s": -61, "quadrupole_coupling_mm_per_s": null}}}, "ground_state": {"method": "r²SCAN+U", "program": "dft", "energy_above_hull_meV_per_atom": 27, "magnetic_order": "ferromagnetic"}, "notes_on_the_results": {"notes": ["At Np the calculation gives a quadrupole coupling eQVzz of +20.15 mm/s, from Vzz = +10.3 at 52° to its shortest bond (to O) and η = 0.33, with Vzz in 10²¹ V/m².", "No quadrupole coupling is given as a value, since the f shell may be partly filled, and this calculation can't be relied on for which of its orbitals are filled.", "No hyperfine field is given, since at Np it usually comes mostly from the 5f electrons' orbital moment, which needs spin–orbit coupling.", "The remaining notes are on the crystal's structure and ground state.", "The electrons with a U may settle in several states, and this is the lowest that a search found in this cell."]}, "run_times": {"this_property": ["r²SCAN single point (20 atoms, 36 k-points, spin-polarised): 95 s on 4 vCPUs (Intel Xeon).", "r²SCAN single point (20 atoms, 150 k-points, spin-polarised): 49 s on 16 vCPUs (Intel Xeon).", "r²SCAN single point with electric field gradients (20 atoms, 150 k-points, spin-polarised, 800 eV cutoff): 1.8 min on 16 vCPUs (Intel Xeon).", "Together these used 49 vCPU-minutes."]}}